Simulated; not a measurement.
{"formula": "MnTa2NbS8", "space_group": "Pmm2", "property": "Bader charges", "method": {"name": "r²SCAN+rVV10, with Bader's analysis of the density", "program": "our DFT code", "known_error": "In our tests on over 100 crystals, our DFT code's and VASP's mean charges of an element differed by 0.01 e in the median, and by about 0.3 e at most, in perchlorates, where our DFT code's match a calculation with all the electrons."}, "notes": ["Sites are numbered by element in the order of the structure's list, and are given only where an element's atoms differ by 0.05 e or more.", "A Bader charge is not an oxidation state: in a salt it's usually smaller, and in an alloy it also counts how the atoms share the space.", "Our own script averages the atoms' charges, and gives any maximum of the density on a bond between two like atoms of a non-metal or metalloid to those atoms.", "Electrons between the atoms, as in an electride, count as an atom's unless the density has a maximum there.", "The values leave out spin–orbit coupling.", "The remaining notes are on the crystal's structure and ground state.", "Without a U, r²SCAN+rVV10 can turn an insulating sulfide or selenide with moments into a metal, as r²SCAN did GaV₄S₈ in our tests, though most such metals had no gap in HSE06 either.", "r²SCAN+rVV10 can give a metal moments that are too large, or that the real one lacks, and can choose the wrong order."], "caution": "The crystal's structure or ground state is in some doubt; see the notes after the results.", "values": {"mean_charges_e": {"Mn": 1.11, "Ta": 1.9, "Nb": 1.69, "S": -0.83}, "charges_of_unlike_sites_e": {"Ta1": 1.95, "Ta2": 1.85, "S1": -0.8, "S2": -0.91, "S3": -0.7, "S4": -0.89}, "mean_basin_volumes_Å3": {"Mn": 9.8, "Ta": 12.3, "Nb": 12.4, "S": 22.8}}, "structure": {"cell": {"a": 3.304, "b": 12.213, "c": 5.684}, "sites": [["Mn", "1a", 0, 0, 0], ["Ta", "1c", 0.5, 0, 0.5139], ["Ta", "1d", 0.5, 0.5, 0.8258], ["Nb", "1b", 0, 0.5, 0.3408], ["S", "2g", 0, 0.123, 0.3305], ["S", "2g", 0, 0.3737, 0.9999], ["S", "2h", 0.5, 0.12, 0.8547], ["S", "2h", 0.5, 0.3701, 0.5001]], "relaxed_in": "r²SCAN+rVV10", "starting_structure": "a calculated one, made by putting other elements into a structure from the Materials Project or the Crystallography Open Database and relaxing it with the learned potential PET-OMat"}, "ground_state": {"method": "r²SCAN+rVV10", "program": "our DFT code", "energy_above_hull_meV_per_atom": 69, "magnetic_order": "antiferromagnetic", "kind_of_order_is_decided_in_this_method": false}, "notes_on_the_results": {"notes": ["The remaining notes are on the crystal's structure and ground state.", "The magnetic order is undecided, since the lowest states are too close to rank with confidence."]}, "run_times": {"this_property": ["Our DFT code, r²SCAN+rVV10 single point with Bader charges (24 atoms, 216 k-points, spin-polarised): 76 s on 16 vCPUs (AMD EPYC)."]}}